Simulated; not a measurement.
{"series": "Ge in place of Al at the dislocations of AlSb", "what_changes": "the dislocation", "about": "These values are gathered from the members' own records, and the series may have further members that aren't given here. A pair of members is compared in the methods that have both. The methods disagree on it if two put it in opposite orders, each by more than any stated margin, and it's otherwise too close to tell if one is within that margin. Signs are counted likewise. A percentage is null where the mean size is within the margin. Agreement between methods doesn't show that they're right.", "quantities": [{"quantity": "the binding energy at the best place found, with the Fermi level at mid-gap unless a note says otherwise, in eV (positive for attraction)", "methods_and_checks": ["Plane-wave PAW DFT, on periodic arrays of dislocations 1 to 4 nm apart. r²SCAN relaxed the structures, and the other methods are single points. This kind of calculation missed its small check against measurements. In Si, r²SCAN binds neutral O 44% and neutral B 90% more strongly than measured, and neutral Au 53% more weakly, though measurements average over sites. A weaker check of sites, mostly against images of nitride alloys, passed with 9 of 10: in eight cases in GaN, AlN and diamond (four from one experiment) r²SCAN puts the solute on the observed side of the core, as its size alone would, and in GaN it picks the dislocation that gathers more Al, but not the one that gathers more Mg. Binding energies in other hosts, and the charge levels, are unchecked."], "members": [{"member": "30° Shockley partial (Al core)", "note": "Its charge is +1 at the core and +1 in the perfect crystal. Its record lists doubts.", "r²SCAN": 0.92, "HSE06": 0.9, "dielectric-dependent r²SCAN hybrid": 0.95}, {"member": "30° Shockley partial (Sb core)", "note": "Its charge is −1 at the core and +1 in the perfect crystal. Its record lists doubts."}, {"member": "90° Shockley partial (Al core; double period)", "note": "Its charge is +1 at the core and +1 in the perfect crystal. Its record lists doubts.", "r²SCAN": 1.02, "HSE06": 0.99, "dielectric-dependent r²SCAN hybrid": 1.05}, {"member": "90° Shockley partial (Sb core; double period)", "note": "Its charge is −1 at the core and +1 in the perfect crystal. Its Fermi level is 40% of the way up the gap. Its record lists doubts."}]}]}